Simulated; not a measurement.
{"formula": "Zr6O11", "space_group": "Pmm2", "property": "lattice thermal conductivity", "of": {"temperature_K": 600}, "method": {"name": "the phonons' Boltzmann equation with three-phonon, four-phonon and isotope scattering, and wave-like tunnelling between branches, on forces from r²SCAN", "program": "The DFT code, phono3py 4.13 and FourPhonon 1.3, with our own scripts for the force constants", "known_error": "In our tests near 300 K, some in PBEsol, crystals that were too anharmonic for this method or had imaginary modes came out at 0.3 to 4 times the measured value."}, "notes": ["An element's sites are numbered in the order in which the structure lists them.", "Wavevectors q are in the reciprocal axes of the conventional cell."], "caution": "Some of these results are doubtful; see the notes after them.", "structure": {"cell": {"a": 3.587, "b": 3.604, "c": 15.612}, "sites": [["Zr", "1a", 0, 0, 0], ["Zr", "1a", 0, 0, 0.3313], ["Zr", "1a", 0, 0, 0.6645], ["Zr", "1d", 0.5, 0.5, 0.1665], ["Zr", "1d", 0.5, 0.5, 0.4969], ["Zr", "1d", 0.5, 0.5, 0.8319], ["O", "1b", 0, 0.5, 0.0655], ["O", "1b", 0, 0.5, 0.2337], ["O", "1b", 0, 0.5, 0.3972], ["O", "1b", 0, 0.5, 0.5641], ["O", "1b", 0, 0.5, 0.7311], ["O", "1b", 0, 0.5, 0.8984], ["O", "1c", 0.5, 0, 0.1046], ["O", "1c", 0.5, 0, 0.4311], ["O", "1c", 0.5, 0, 0.5989], ["O", "1c", 0.5, 0, 0.7669], ["O", "1c", 0.5, 0, 0.9351]], "relaxed_in": "r²SCAN", "starting_structure": "a calculated one from the Alexandria database"}, "values": {"conductivity_W_per_m_K": null}, "ground_state": {"method": "r²SCAN", "program": "dft", "energy_above_hull_meV_per_atom": 82, "magnetic_order": "none"}, "notes_on_the_results": {"notes": ["The conductivity isn't settled, since at 600 K the calculated widths of its phonons are on average 18.0% of their frequencies, counting none as over 100%, and we trust this perturbation theory only up to 8%. The fitted force constants give no imaginary phonon.", "The solution itself came to 1.87 W/(m K), as a mean over directions. That and the figures below may be far off, and count as no values. In our tests, crystals that were too anharmonic mostly came out at 0.4 to 0.9 times their measured conductivities, but CuI at 4 times. The force constants were fitted to the forces in 82 randomly displaced supercells, with Born charges found by perturbation theory with r²SCAN.", "By direction, the solution came to 2.04 W/(m K) along a, 2.13 along b and 1.44 along c.", "The heat capacity is 3.24 MJ/(m³ K). In displacements as large as classical thermal motion's, the cubic forces are 18% of the harmonic ones. The strongest bonds set that figure, which says little of a loosely held atom. Over all the modes, most of which carry little heat, the phonons' widths are on average 18.0% of their frequencies. Four-phonon collisions make 18% of the scattering of those that carry the heat.", "Half of the heat is carried by phonons below 183 cm⁻¹, and nine tenths below 517, in a spectrum that reaches 719. Half is carried by free paths of over 0.53 nm, in modes that hold 11% of the heat capacity. Half is carried by phonons that are faster than 3.0 km/s, and half by those that live longer than 0.15 ps. These medians follow whichever modes still carry the heat, so more scattering can raise them.", "By frequency, in steps of 100 cm⁻¹ from zero, the shares of the heat are 25, 28, 16, 13, 6 and 8%, with 4% above 600. By branch, counted from the lowest at each wavevector, the first 6 carry 4, 5, 8, 4, 3 and 6%, and the other 45 together 71%.", "These are the 8 modes with the largest shares of the heat on this mesh of 363 wavevectors, each with its number of equivalent wavevectors, its frequency, speed and lifetime, and their joint share: branch 3 at q = (0, 1/11, 1/3), ×4, 49 cm⁻¹, 5.2 km/s, 1.4 ps, 1.8%; branch 6 at q = (0, 1/11, 0), ×2, 65 cm⁻¹, 6.4 km/s, 0.74 ps, 0.9%; branch 6 at q = (1/11, 0, 0), ×2, 65 cm⁻¹, 6.2 km/s, 0.75 ps, 0.9%; branch 3 at q = (1/11, 0, 1/3), ×4, 47 cm⁻¹, 4.2 km/s, 0.98 ps, 0.9%; branch 7 at q = (0, 1/11, 1/3), ×4, 69 cm⁻¹, 6.2 km/s, 0.39 ps, 0.7%; branch 3 at q = (1/11, 0, 0), ×2, 40 cm⁻¹, 3.8 km/s, 1.5 ps, 0.7%; branch 7 at q = (0, 0, 1/3), ×2, 51 cm⁻¹, 7.1 km/s, 0.51 ps, 0.6%; branch 2 at q = (0, 2/11, 1/3), ×4, 64 cm⁻¹, 5.2 km/s, 0.63 ps, 0.6%. The modes nearest Γ also stand for the longer waves that the mesh misses, so their shares, and those of the lowest frequencies, depend on the mesh. The four-phonon rates are sampled at random, so the lifetime and share of a mode that is scattered mostly that way can be far off.", "It would be 13% higher without four-phonon scattering, the same with one isotope of each element, and 4% lower by relaxation times, which treat every collision as resisting the flow. Tunnelling between modes gives 56% of it, or 1.0 W/(m K), which is left out of the shares of the heat above. In grains of 100 nm, whose walls scatter every phonon, it is 1.86 W/(m K), or 99% as much. That includes 1.0 W/(m K) of tunnelling, which was calculated again with the walls' scattering added to the modes' widths. Of the heat in those grains, tunnelling aside, half is carried below 185 cm⁻¹ and nine tenths below 518, and the lowest three branches carry 16%. With tunnelling, the conductivity within such a grain is 2.02 W/(m K) along a, 2.12 along b and 1.43 along c. Tunnelling isn't calculated again for the mean values without four-phonon scattering and with one isotope of each element, but is held at 1.0 W/(m K).", "By the fitted force constants, the lowest optical mode at Γ is 25 cm⁻¹, moving the atoms mostly along b, with 81% of its kinetic energy on Zr (29% on Zr2 and 23% on Zr4) and 19% on O; and the lowest mode of the waves that double the cell, at q = (0, 0, 1/2), is 7 cm⁻¹, moving the atoms mostly along b, with 76% of its kinetic energy on Zr (16% on Zr2 and 14% on Zr6) and 24% on O. Under 40 cm⁻¹ the fit can be off by tens of cm⁻¹, and can hide a weak instability. A mode can be low because its atoms are heavy, so these shares needn't show which atom is held most loosely.", "At 600 K its phonons are strongly damped. Heat then also shifts their frequencies, which is left out, and can change the value by a third or more.", "In its harmonic spectrum, by frozen waves, a mode at Γ or on the zone's boundary is too soft, beside the calculation's noise, to be sure of its frequency or that it's real.", "The remaining notes are on the crystal's structure and ground state.", "Learned potentials relaxed some other structures of this formula and put them higher, and DFT didn't calculate them, so one may still be lower.", "At its size, the gap in r²SCAN is typically 20 to 40% too narrow, by our tests, and can be under half the real one."]}, "run_times": {"this_property": ["Drawing of randomly displaced supercells: 1 s on 4 vCPUs (AMD EPYC).", "r²SCAN single point, 80 runs: from 9 s (51 atoms, 10 k-points) to 53 s (85 atoms, 28 k-points) on 16 vCPUs (AMD EPYC), summing to 20 min.", "r²SCAN single point, 6 runs (51 atoms, 8 k-points): 19 to 23 s each on 4 vCPUs (AMD EPYC), summing to 2.1 min.", "r²SCAN DFPT permittivity and Born charges with their ground state (17 atoms, 140 k-points, further k-points of its own for the field's response): 5 s on one H100 GPU.", "phono3py and FourPhonon, phonon Boltzmann transport with three-phonon scattering and randomly sampled four-phonon processes, after a fit of force constants to given forces (17 atoms, 363 three-phonon q-points): 3.9 min on 16 vCPUs (AMD EPYC).", "Together these used 6.5 vCPU-hours and 5 s of an H100."]}}